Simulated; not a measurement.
{"formula": "TlMn(SeO4)2", "space_group": "C2/m", "property": "electric field gradients and quadrupole couplings", "method": {"name": "r²SCAN", "program": "dft", "known_error": "In our tests on 74 crystals, none a known magnet or with a U, 83 quadrupole couplings lay typically 10% from the measured ones, but small ones can be far off, and in four salts with nearly degenerate d orbitals Fe's Mössbauer splittings were mostly 1.6 to 3 times too large."}, "notes": ["The gradients are for atoms at rest. Vzz is the tensor's principal value of largest size. A coupling is the size of eQVzz/h, for the isotope's tabulated quadrupole moment Q (Stone, IAEA, INDC(NDS)-0833, 2021). A site's number counts its element's sites in the structure's order.", "Spin–orbit coupling is left out, which can move the gradients at and beside Tl. In our tests it moved some heavy elements' by next to nothing, and Bi's in Bi₂Se₃ by over half.", "We haven't compared a gradient at Tl with measurement, so the known error doesn't cover it.", "The gradients are those of the magnetic state, whose order, uneven filling of the orbitals or slight distortion can give a site a gradient or an asymmetry that the structure's symmetry forbids. Where it makes a site's atoms differ, the largest is given. An NQR line leaves out the hyperfine field of that order, which would split it.", "The remaining notes are on the crystal's structure and ground state.", "r²SCAN can choose the wrong magnetic order, or give one to a crystal that really has none."], "caution": "The crystal's structure or ground state is in some doubt; see the notes after the results.", "values": {"sites": {"Tl": {"Vzz_1e21_V_per_m2": -5.91, "asymmetry": 0.08}, "Mn": {"Vzz_1e21_V_per_m2": -6.15, "asymmetry": 0.24, "Vzz_axis": "towards a neighbouring O", "isotope": "55Mn", "quadrupole_coupling_size_MHz": 49.1, "highest_NQR_line_MHz": 14.5}, "Se": {"Vzz_1e21_V_per_m2": -7.11, "asymmetry": 0.36}, "O1": {"Vzz_1e21_V_per_m2": 18.6, "asymmetry": 0.15, "isotope": "17O", "quadrupole_coupling_size_MHz": 11.5, "highest_NQR_line_MHz": 3.43}, "O2": {"Vzz_1e21_V_per_m2": 18.1, "asymmetry": 0.04, "isotope": "17O", "quadrupole_coupling_size_MHz": 11.2, "highest_NQR_line_MHz": 3.37}, "O3": {"Vzz_1e21_V_per_m2": 16.5, "asymmetry": 0.36, "isotope": "17O", "quadrupole_coupling_size_MHz": 10.2, "highest_NQR_line_MHz": 3.0}}}, "structure": {"cell": {"a": 8.752, "b": 5.339, "c": 8.173, "beta": 92.56}, "sites": [["Tl", "2a", 0, 0, 0], ["Mn", "2c", 0, 0, 0.5], ["Se", "4i", 0.3706, 0, 0.6877], ["O", "4i", 0.2408, 0, 0.5396], ["O", "4i", 0.3135, 0, 0.8733], ["O", "8j", 0.0141, 0.2497, 0.3292]], "relaxed_in": "r²SCAN", "starting_structure": "a calculated one from the Alexandria database"}, "ground_state": {"method": "r²SCAN", "program": "dft", "energy_above_hull_meV_per_atom": 68, "magnetic_order": "antiferromagnetic"}, "notes_on_the_results": {"notes": ["By Löwdin's projections, Mn's d orbitals hold 4.98 electrons, and dxy + dx²−y² − (dxz + dyz)/2 − dz² is −0.44, with z along the axis of Vzz. These counts move charge from anions to cations, so they compare only between sites with like neighbours, and to about 0.03 electron. A positive imbalance makes Vzz more positive, but uneven p orbitals, which aren't counted, often outweigh it.", "The remaining notes are on the crystal's structure and ground state.", "Without a U, the gap in r²SCAN of a compound with moments on an open d shell can be several times too narrow."]}, "run_times": {"this_property": ["r²SCAN single point with electric field gradients (24 atoms, 120 k-points, spin-polarised): 20 s on 16 vCPUs (AMD EPYC).", "r²SCAN single point (24 atoms, 120 k-points, spin-polarised): 69 s on 16 vCPUs (Intel Xeon).", "Together these used 24 vCPU-minutes."]}}